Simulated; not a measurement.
{"formula": "BiScO4", "space_group": "Cmmm", "property": "Seebeck coefficient against doping and temperature", "of": {"carriers": "holes"}, "method": {"name": "Boltzmann equation at a constant relaxation time, on r²SCAN's bands with spin–orbit coupling", "program": "The DFT code and BoltzTraP2 26.3.1", "known_error": "In our tests on 18 doped crystals with gaps under 1 eV in r²SCAN, it missed 76 measured coefficients by 24 μV/K in the median, and nine in ten by under 100."}, "notes": ["BoltzTraP2 interpolated the bands from 151 k-points that symmetry leaves distinct, and misses further points near the edges by about 1 meV.", "Each mass is that of one parabolic band with as many holes and the same conductivity or Seebeck coefficient. Those are of the holes alone, and count the undoped crystal's own among them.", "The values without an axis are for grains of all orientations side by side.", "While one sign of carrier conducts, the coefficient depends on how the relaxation time changes with energy, and not on its length. The second set of values has scattering in proportion to the density of states, which in doped crystals missed measurements by more, nearly always falling short, and sometimes had the wrong sign.", "Doping only moves the Fermi level in the static crystal's bands, which is crude at 10²¹ per cm³. Phonon drag and polarons are left out, and whether the crystal can be so doped or so heated isn't calculated."], "caution": "Some of these results are doubtful; see the notes after them.", "values": {"net_doping_per_cm3": [1e+18, 1e+19, 1e+20, 1e+21], "seebeck_coefficient_microvolt_per_K": {"300 K": [564, 367, 181, 55], "600 K": [653, 461, 268, 107], "900 K": [-49, 496, 327, 155]}, "seebeck_coefficient_with_scattering_by_density_of_states_microvolt_per_K": {"300 K": [508, 312, 134, 24], "600 K": [517, 400, 209, 53], "900 K": [-486, 147, 254, 83]}, "seebeck_coefficient_by_axis_microvolt_per_K": {"a": {"300 K": [561, 364, 177, 50], "600 K": [645, 453, 259, 96], "900 K": [-96, 480, 315, 141]}, "b": {"300 K": [567, 370, 184, 58], "600 K": [659, 466, 272, 110], "900 K": [32, 505, 330, 155]}, "c": {"300 K": [564, 368, 182, 60], "600 K": [658, 467, 274, 118], "900 K": [-63, 506, 340, 170]}}, "conductivity_over_relaxation_time_1e18_per_ohm_m_s": {"300 K": [0.016, 0.16, 1.5, 13], "600 K": [0.014, 0.14, 1.4, 12], "900 K": [0.038, 0.13, 1.3, 11]}, "conductivity_over_relaxation_time_by_axis_1e18_per_ohm_m_s": {"a": {"300 K": [0.02, 0.2, 1.9, 15], "600 K": [0.017, 0.17, 1.7, 13], "900 K": [0.046, 0.15, 1.4, 12]}, "b": {"300 K": [0.015, 0.15, 1.5, 13], "600 K": [0.014, 0.14, 1.4, 12], "900 K": [0.033, 0.13, 1.3, 11]}, "c": {"300 K": [0.013, 0.13, 1.2, 11], "600 K": [0.012, 0.12, 1.2, 11], "900 K": [0.033, 0.11, 1.1, 10]}}, "undoped_seebeck_coefficient_microvolt_per_K": {"600 K": -515, "900 K": -363}, "undoped_seebeck_coefficient_with_scattering_by_density_of_states_microvolt_per_K": {"600 K": -676, "900 K": -456}, "undoped_seebeck_coefficient_by_axis_microvolt_per_K": {"a": {"600 K": -530, "900 K": -386}, "b": {"600 K": -473, "900 K": -317}, "c": {"600 K": -532, "900 K": -373}}, "undoped_conductivity_over_relaxation_time_1e18_per_ohm_m_s": {"600 K": 0.0024, "900 K": 0.055}, "undoped_conductivity_over_relaxation_time_by_axis_1e18_per_ohm_m_s": {"a": {"600 K": 0.003, "900 K": 0.071}, "b": {"600 K": 0.002, "900 K": 0.045}, "c": {"600 K": 0.0021, "900 K": 0.05}}, "undoped_carriers_of_each_sign_per_cm3": {"600 K": 2.2e+16, "900 K": 5.6e+17}, "fermi_level_below_the_valence_band_top_eV": {"300 K": [-0.1, -0.04, 0.03, 0.18], "600 K": [-0.27, -0.15, -0.02, 0.17], "900 K": [-0.44, -0.28, -0.09, 0.13]}, "conductivity_mass_in_electron_masses": {"300 K": [1.8, 1.8, 1.8, 2.2], "600 K": [2.0, 2.0, 2.0, 2.3], "900 K": [2.2, 2.2, 2.2, 2.5]}, "seebeck_mass_in_electron_masses": {"300 K": [1.7, 1.7, 1.7, 1.9], "600 K": [1.8, 1.8, 1.8, 2.0], "900 K": [1.9, 1.9, 2.0, 2.1]}, "highest_power_factor_over_relaxation_time_1e10_W_per_m_K2_s": {"300 K": 5.3, "600 K": 14, "900 K": 27}, "doping_at_that_power_factor_per_cm3": {"300 K": 2e+20, "600 K": 6e+20, "900 K": 1e+21}, "seebeck_coefficient_at_that_power_factor_microvolt_per_K": {"300 K": 136, "600 K": 136, "900 K": 155}, "gap_of_these_bands_eV": 0.78}, "structure": {"cell": {"a": 6.735, "b": 6.992, "c": 3.282}, "sites": [["Bi", "2a", 0, 0, 0], ["Sc", "2c", 0.5, 0, 0.5], ["O", "4g", 0.3059, 0, 0], ["O", "4j", 0, 0.1952, 0.5]], "relaxed_in": "r²SCAN", "starting_structure": "a calculated one from the Alexandria database"}, "ground_state": {"method": "r²SCAN", "program": "dft", "energy_above_hull_meV_per_atom": 22, "magnetic_order": "none"}, "notes_on_the_results": {"notes": ["The undoped crystal's own electrons and holes change the coefficient by 10 μV/K or more up to 10¹⁹ per cm³ at 900 K, and the second set's often at heavier doping and lower temperature too. Those values, of which some even have their sign reversed, hang on the gap, and on giving electrons and holes the same relaxation time. r²SCAN usually makes a gap too narrow. HSE06 gives these bands a gap of 1.80 eV.", "The bands have a gap of 0.78 eV, against a gap of 0.74 eV without spin–orbit coupling.", "Within 0.3 eV of their top, the valence bands have maxima at Γ (one valley).", "The undoped values hang on the gap, and the coefficient above all on the assumption that electrons and holes have the same relaxation time. At 600 K they hold only for a perfect crystal, since a real one's defects can outnumber so few carriers. At 300 K the gap is too wide for the sums to give them.", "The highest power factor is sought among the dopings of 10¹⁷ to 10²¹ per cm³ that give the coefficient the carriers' own sign, and leave the Fermi level within 0.5 eV of the gap. At 900 K it is still rising at one of those limits.", "The remaining notes are on the crystal's structure and ground state.", "At its size, the gap in r²SCAN is typically 20 to 40% too narrow, by our tests, and can be under half the real one."]}, "run_times": {"this_property": ["r²SCAN+SOC single point with band energies, 2 runs (6 atoms, 216 k-points): 8 s (bands at 53 k-points) and 9 s (bands at 97 k-points) on 16 vCPUs (AMD EPYC).", "r²SCAN+SOC single point with band energies (6 atoms, 216 k-points, bands at 25 k-points): 18 s on 4 vCPUs (AMD EPYC).", "BoltzTraP2, band interpolation and Boltzmann transport (6 atoms, 6 bands, 151 irreducible k-points): 4 s on 4 vCPUs (AMD EPYC).", "BoltzTraP2, band interpolation and search for valleys (6 atoms, 6 bands, 151 irreducible k-points): 2 s on 4 vCPUs (AMD EPYC).", "Together these used 6.1 vCPU-minutes."]}}